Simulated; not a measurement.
{"formula": "CsDyZnTe3", "space_group": "Cmcm", "property": "relaxed structure and ground state", "method": {"name": "vdW-DF3-opt2", "program": "VASP 6.6.1", "in_general": "The crystal is relaxed with density functional theory in VASP, a plane-wave PAW code, using vdW-DF3-opt2, a nonlocal van der Waals functional, with spin. DFT starts from a learned potential's guess (PET-MAD or PET-OMat) where that lies near the starting structure, and from the starting structure too where the guess goes far. A few collinear magnetic orders are tried wherever a moment survives, and the relaxation keeps the starting symmetry unless such an order lowers it. All this is at 0 K, for perfectly ordered crystals, without zero-point energy, spin–orbit coupling or a Hubbard U. VASP gives the energies, forces and stresses, and our own optimiser moves the atoms and the cell, with the stress corrected for the finite cutoff.", "caveats": ["Holding 4f in the core can leave false steps in formation energy against La and Lu, which keep it in the valence. We haven't measured them in vdW-DF3-opt2. A frozen 4f shell overstates the lanthanides' contraction. In our r²SCAN tests against measured cells, insulators' volumes were typically 2% too large with Pr or Nd and 1 to 2% too small with Dy to Tm, against 0.5% too large with Y, La or Lu.", "Spin–orbit coupling, which is left out, may narrow this gap. In our tests on 257 tellurides, pooled over methods from PBE and r²SCAN to hybrids and G₀W₀, it took 0.2 eV off the gap in the median, and up to 0.6.", "Our PAW files hold the 4f electrons of Dy in the core, as those of a trivalent ion, so its 4f moments and levels are left out unless a method treats that shell by name."]}, "notes": ["Dy is calculated as trivalent, with its 4f electrons held in the core, so their moment and levels are left out.", "Holding 4f in the core can leave false steps in formation energy against La and Lu, which keep it in the valence. We haven't measured them in vdW-DF3-opt2. A frozen 4f shell overstates the lanthanides' contraction. In our r²SCAN tests against measured cells, insulators' volumes were typically 2% too large with Pr or Nd and 1 to 2% too small with Dy to Tm, against 0.5% too large with Y, La or Lu."], "structure": {"cell": {"a": 4.371, "b": 16.632, "c": 11.566}, "sites": [["Cs", "4c", 0, 0.2546, 0.25], ["Dy", "4a", 0, 0, 0], ["Zn", "4c", 0, 0.5404, 0.25], ["Te", "4c", 0, 0.94, 0.25], ["Te", "8f", 0, 0.3755, 0.5552]], "relaxed_in": "vdW-DF3-opt2", "starting_structure": "a measured one from the Crystallography Open Database", "before_relaxation": {"space_group": "Cmcm", "cell": {"a": 4.384, "b": 16.709, "c": 11.619}, "sites": [["Cs", "4c", 0, 0.2558, 0.25], ["Dy", "4a", 0, 0, 0], ["Zn", "4c", 0, 0.5395, 0.25], ["Te", "4c", 0, 0.9411, 0.25], ["Te", "8f", 0, 0.3773, 0.5566]]}}, "values": {"volume_Å3_per_atom": 35.03, "density_g_per_cm3": 5.87, "formation_energy_eV_per_atom": -1.104, "band_gap_eV": 1.26, "least_direct_gap_eV": 1.26, "magnetic_order_without_4f_moments": "none"}, "measured": ["Measured at 153 K: a = 4.384 Å, b = 16.709 Å and c = 11.619 Å (Yao et al., Inorganic Chemistry, 2004; COD 4312033). The relaxed volume is 1.2% smaller. In the measured cell, the relaxed fractional coordinates put every atom within 0.04 Å of its measured place."], "notes_on_the_results": {"notes": ["Relaxed CsDyZnTe₃: space group Cmcm, 12 atoms in the primitive cell, 35.03 Å³ per atom, 5.87 g/cm³", "Neighbours: Cs has 8 Te (2 at 3.78, 4 at 3.81 and 2 at 4.06 Å). Dy has 6 Te (2 at 3.06 and 4 at 3.08 Å) [DyTe₆ octahedron]. Zn has 4 Te (2 at 2.65 and 2 at 2.75 Å) [ZnTe₄ tetrahedron, angles 105 to 116°]. Te1 has 2 Zn at 2.75 Å (105° apart), 2 Dy at 3.06 Å and 2 Cs at 3.78 Å. Te2 has 1 Zn at 2.65 Å, 2 Dy at 3.08 Å and 3 Cs (2 at 3.81 and 1 at 4.06 Å). The shortest Dy–Zn distance is 3.69 Å.", "Formation energy: −1.104 eV per atom, from bcc Cs (space group Im-3m), hcp Dy (space group P6_3/mmc), hcp Zn (space group P6_3/mmc) and trigonal Te (space group P3_121).", "Magnetism: no moments survive from a start with parallel spins. Dy's 4f moment is left out, since its 4f electrons are held in the core.", "Band gap (vdW-DF3-opt2): 1.26 eV, direct, at Γ. Spin–orbit coupling, which is left out, may narrow this gap. In our tests on 257 tellurides, pooled over methods from PBE and r²SCAN to hybrids and G₀W₀, it took 0.2 eV off the gap in the median, and up to 0.6."]}, "run_times": {"this_calculation": ["VASP, vdW-DF3-opt2 single point (12 atoms, 12 k-points, spin-polarised, light settings): 60 s on 16 vCPUs (Intel Xeon).", "The learned potential PET-OMat, finite-difference Hessian to precondition DFT's relaxation, 2 runs (12 atoms): 8 to 9 s each on 4 vCPUs (AMD EPYC).", "VASP, vdW-DF3-opt2 relaxation, 2 runs (12 atoms): 3.3 min (12 k-points, 4 steps) and 8.1 min (81 k-points, 3 steps) on 16 vCPUs.", "VASP, vdW-DF3-opt2 single point with band energies (12 atoms, 24 k-points, bands at 57 k-points): 2.5 min on 16 vCPUs (Intel Xeon).", "Together these used 4.0 vCPU-hours."]}}